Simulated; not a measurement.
{"step": "Me-amd* + HCOOH* → HMe-amd* + HCOO*", "abbreviations": {"HMe-amd": "N,N'-dimethylacetamidine, C4H10N2", "Me-amd": "N,N'-dimethylacetamidinate, C4H9N2"}, "face": "Rh(111)", "about": "Part of a network of reactions for the thermal atomic layer deposition of Rh on itself. The slab was cut from the crystal at rev-vdW-DF2's lattice (a = 3.811 Å), and is 6.6 Å thick, with its lowest 50% of atoms held. In rev-vdW-DF2's tests of this slab with Cl, CO and an adatom, a finer k-mesh than the energies' moved an energy of adsorption by up to 0.01 eV (0.6%), a wider cell (where the site was the same) by 0.04 eV (2.1%), and more held layers by 0.06 eV (3.0%), where the percentages are of those energies' mean size. The clean slab has no moment in rev-vdW-DF2, but r²SCAN+rVV10 has a magnetic state that is 3 meV an atom lower, which isn't used.", "method": "Plane-wave PAW DFT in our DFT code. rev-vdW-DF2 made the structures and vibrations, from starts that learned potentials proposed, and r²SCAN+rVV10, optB88-vdW and RPBE are single points on those structures. optB88-vdW is close kin to rev-vdW-DF2, so their agreement shows little, and RPBE has no dispersion, so it binds large fragments too weakly. A star marks what is adsorbed. Each fragment is alone in its cell on a clean face, where a film that grows is crowded and rough. Energies are electronic, with no zero-point energy unless they say so. The slab is Rh64, with its lowest 32 atoms held, in a cell of 1.01 nm² by 25 Å, with a dipole correction. Its k-mesh is 2×2 shifted for structures and 3×3 shifted for energies, which are extrapolated from a Gaussian smearing of 0.2 eV. Each energy had a search for lower electronic states. rev-vdW-DF2's also tested for a magnet, and the other methods have spin only where it found one. Wavenumbers are with the slab held still, so by the reduced mass the stretch of a bond to one of its atoms is too low, by up to about half where that atom is much the lighter. Reactants and products are each at their lowest found, and apart, from runs that aren't among those timed here. Atoms count as bonded within 1.22 times the sum of their covalent radii plus 0.1 Å, and hollows of different stacking aren't told apart.", "search": "The learned potential PET-MAD began 18 scans and 40 guesses with the bonds half made, and refined the lowest, which it also tried at 24 other places. Another learned potential climbed from 32 copies of the lowest tops. DFT tried 4 of the lowest paths, and a lower one may exist. Moves between sites and conformers are taken to be faster than the step. One calculator jumped between all these structures, which is the likely cause of any warning on its trajectory's energy.", "known_errors": ["Against 15 barriers of small molecules on Ru, Rh, Ir and NiAl, derived from measurements (three are those of functionals that match molecular beams, one of them RPBE), the mean absolute error was 0.41 eV (46% of the mean size) in rev-vdW-DF2, 0.50 (55%) in r²SCAN+rVV10, 0.35 (39%) in optB88-vdW and 0.16 (18%) in RPBE. On average rev-vdW-DF2 put the 7 from the gas 0.56 eV (77%) too low, the 5 splittings on the surface 0.29 eV (31%) too low and the 3 recombinations 0.28 eV (22%) too high. In rev-vdW-DF2, 29 differences between them of over 0.2 eV (0.87 on average) were 58% off, and 86% had the right sign. So rev-vdW-DF2 missed our pass mark (0.2 eV and 25%, with differences under 50% off and 85% right in sign). RPBE met it. Trends between faces are barely tested. No measured case had a halogen, a precursor or a large ligand, or was on Mo or a silicide.", "A random 162 steps were searched again on PET-MAD alone, about three times as hard and from another seed. In rev-vdW-DF2 its top was over 0.1 eV lower (about 14% of a typical barrier) in 24, and that much higher in 11. Only 10 of the lower ones were converged saddles that lead to the products, and those were at most 0.5 eV lower.", "As a test of the program alone, VASP made r²SCAN+rVV10 single points on the same structures for 1099 steps of smaller fragments without spin. Its barriers differed from our DFT code's by a mean 0.004 eV (0.6% of their mean size), and by at most 0.03."], "outcome": "The top is a saddle that was converged on DFT's forces, with a negative curvature along its mode. DFT relaxations from its two sides gave the structures before and after it. Those could stop at 0.05 eV/Å, so either may be a shelf and no true minimum.", "top_above_the_reactants_eV": {"rev-vdW-DF2": 0.29, "r²SCAN+rVV10": 0.24, "optB88-vdW": 0.25, "RPBE": 0.53, "range": "0.29 eV, 89% of their mean size (0.05 eV without RPBE)"}, "reaction_energy_eV": {"rev-vdW-DF2": -0.57, "r²SCAN+rVV10": -0.71, "optB88-vdW": -0.54, "RPBE": -0.06, "range": "0.65 eV, 138% of their mean size (0.17 eV without RPBE)", "signs": "agree"}, "rates": {"about": "By transition-state theory, at kT/h over the highest in free energy of the top and the two sides, with no tunnelling, diffusion or count of equivalent paths. Where two fragments meet, a constant is per site, and is to be multiplied by both coverages. The adsorbate's atoms vibrate harmonically on a rigid slab, with imaginary modes and those under 50 cm⁻¹ raised to that, which understates the entropy of what is loosely bound.", "°C": [200, 300, 400], "forward": {"rev-vdW-DF2_zero_point_change_to_the_top_eV": -0.07, "rev-vdW-DF2_prefactor_over_the_top_at_300_°C_per_s": "7.1e+11", "log10_rate_constant_per_s": {"rev-vdW-DF2": [9.5, 9.9, 10.2], "r²SCAN+rVV10": [10.0, 10.3, 10.5], "optB88-vdW": [9.9, 10.2, 10.5], "RPBE": [6.9, 7.8, 8.4], "range": [3.1, 2.5, 2.1], "range_without_RPBE": [0.5, 0.4, 0.3]}}, "backward": {"rev-vdW-DF2_zero_point_change_to_the_top_eV": -0.12, "rev-vdW-DF2_prefactor_over_the_top_at_300_°C_per_s": "1.3e+14", "log10_rate_constant_per_s": {"rev-vdW-DF2": [6.2, 7.7, 8.7], "r²SCAN+rVV10": [5.2, 6.8, 7.9], "optB88-vdW": [6.9, 8.2, 9.2], "RPBE": [9.0, 10.0, 10.6], "range": [3.8, 3.2, 2.7], "range_without_RPBE": [1.7, 1.4, 1.3]}}}, "in_rev-vdW-DF2": {"apart": {"Me-amd*": "N to 1 Rh (×2)", "HCOOH*": "O to 1 Rh", "HMe-amd*": "N to 2 Rh; C to 1 Rh; N to 1 Rh", "HCOO*": "O to 1 Rh (×2)"}, "along_the_path": {"before": {"eV_against_the_top_on_the_structures_mesh": -0.23, "parting_O19–H20_Å": 1.03, "forming_N11–H20_Å": 3.6, "bonded": "N to 1 Rh (×2); O to 1 Rh"}, "top": {"eV_against_the_top_on_the_structures_mesh": 0.0, "parting_O19–H20_Å": 1.17, "forming_N11–H20_Å": 1.37, "bonded": "N to 1 Rh (×2); O to 1 Rh"}, "after": {"eV_against_the_top_on_the_structures_mesh": -0.38, "parting_O19–H20_Å": 1.9, "forming_N11–H20_Å": 1.03, "bonded": "N to 1 Rh (×2); O to 1 Rh (×2)"}}, "at_the_top": {"bonds_to_the_slab_Å": {"N5–Rh(s)": [2.06], "N11–Rh(s)": [2.12], "O16–Rh(s)": [2.17]}, "own_bonds_Å": {"C1–N5": 1.46, "N5–C6": 1.31, "C6–C7": 1.5, "C6–N11": 1.39, "N11–C12": 1.47, "O16–C17": 1.25, "C17–O19": 1.28, "O19–H20": 1.17}, "bader_charge_e": -0.38, "bader_charges_e": {"C1": 0.32, "N5": -1.07, "C6": 0.96, "C7": 0.01, "N11": -1.04, "C12": 0.3, "O16": -1.13, "C17": 1.58, "O19": -1.15}, "work_function_eV": {"clean": 5.43, "with_it": 3.87}, "d_band_centre_of_the_bonded_atoms_when_clean_eV": -1.77, "largest_move_of_a_slab_atom_Å": 0.11, "wavenumbers_cm-1": "750i 39 53 73 97 103 114 138 154 203 216 217 237 242 267 291 302 358 422 496 510 598 673 726 799 960 969 997 1013 1070 1085 1097 1116 1126 1267 1290 1305 1344 1351 1370 1392 1399 1416 1417 1428 1437 1454 1523 1528 1613 2878 2887 2924 2943 2947 2955 2971 2977 3014 3066", "structure_Å": "C1 0.00 0.00 2.88; H2 -0.96 -0.33 2.45; H3 -0.16 0.22 3.95; H4 0.72 -0.84 2.77; N5 0.45 1.19 2.15; C6 1.30 2.00 2.73; C7 2.04 1.61 3.98; H8 2.03 0.53 4.13; H9 3.09 1.93 3.90; H10 1.61 2.10 4.87; N11 1.47 3.28 2.21; C12 2.46 4.14 2.89; H13 2.36 5.15 2.48; H14 2.27 4.18 3.98; H15 3.49 3.80 2.70; O16 -0.22 6.29 2.19; C17 -0.71 5.55 3.07; H18 -1.29 6.03 3.88; O19 -0.62 4.27 3.14; H20 0.27 3.84 2.53; Rh(s) 0.12 1.19 0.11; Rh(s) 1.49 3.50 0.10; Rh(s) 0.11 5.87 0.08"}}, "run_times": ["a search for a fragment's poses with the learned potential PET-MAD (79 atoms): 257 s on 16 vCPUs (AMD EPYC).", "a search for a step's saddles with the learned potential PET-MAD (84 atoms): 2,061 s on 16 vCPUs (AMD EPYC).", "rev-vdW-DF2 search for a saddle and its ends in our DFT code, with the learned potential PET-MAD choosing the steps, 2 runs (84 atoms): 424 to 925 s each on 16 vCPUs (AMD EPYC).", "rev-vdW-DF2 relaxation of a slab in our DFT code (64 atoms): 27 s on 16 vCPUs (AMD EPYC).", "rev-vdW-DF2 single point on a slab in our DFT code, with a search for lower electronic states, 3 runs (64 to 84 atoms): 18 to 1,074 s each on 16 vCPUs (AMD EPYC, Intel Xeon).", "r²SCAN+rVV10 single point on a slab in our DFT code, with a search for lower electronic states, 2 runs (64 to 84 atoms): 101 to 344 s each on 16 vCPUs (AMD EPYC, Intel Xeon).", "optB88-vdW single point on a slab in our DFT code, with a search for lower electronic states, 2 runs (64 to 84 atoms): 40 to 59 s each on 16 vCPUs (AMD EPYC).", "RPBE single point on a slab in our DFT code, with a search for lower electronic states, 2 runs (64 to 84 atoms): 29 to 43 s each on 16 vCPUs (AMD EPYC).", "searches for saddles and their ends with a learned potential, and not DFT (84 atoms): 20 s on one shared H100.", "rev-vdW-DF2 force constants of an adsorbate by finite differences in our DFT code, 4 runs (84 atoms): 441 to 557 s each on 16 vCPUs (AMD EPYC)."]}